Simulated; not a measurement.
{"formula": "Sr2AcPaAs4", "space_group": "P2/m", "property": "orbital make-up of the electronic states", "method": {"name": "r²SCAN+rVV10, with Löwdin's projections of the states", "program": "our DFT code", "known_error": "In our tests on 61 crystals, our DFT code and VASP agreed within 0.05 eV on a centre and 1 point on a share nine times in ten, but another choice of orbitals often changes a share by 10 to 60% of itself, and typically moves a centre by 0.1 eV, or by 0.3 for an early metal's d and 0.7 for a metal's p."}, "notes": ["Our DFT code projects the states on free atoms' orbitals, made orthogonal by Löwdin's method, and our own script averages over energy, so counts and shares are approximate.", "A shell's centre is the mean energy of the middle 80% of its filled states, over all its element's atoms, and its marks are the means around their 10% and 90% points. Its count includes its share of the bonds, so a formally empty shell has one too.", "Energies are from the valence-band top, and states are counted down to −12 eV, or −17 for Ac 6d, Pa 6d, As 4s and As 4p. A shell may have gaps between its marks, so its centre is a mean and needn't be a level. Weight in a distant band can pull a mark far out, and the centre too.", "In reality the 5f states of Pa are much changed by spin–orbit coupling and by correlation, which are left out, so their figures are only a rough guide.", "The shares of the highest filled and the lowest empty state are means over any states that are degenerate with them. Those within 0.3 eV can differ, since a flatter band nearby can outweigh that state.", "The rest of the states lies in shells that aren't named, such as most elements' outer s, or in no orbital, as between the atoms. Most metals' empty p shells aren't projected on, so their neighbours' counts and shares take in part of that weight.", "The empty d shell of Sr is projected on for the shares, and not for the counts.", "The d shells of Sr, Ac and Pa are wide enough to take in part of the neighbours' states, so their weight in the filled states can be too high.", "The f shell of Ac is empty in the free atom, so its count is mixed in from other states, and its weight in the filled states depends much on the projection.", "The remaining notes are on the crystal's structure and ground state.", "Few compounds of Pa have been made, so a missing competing phase is likelier than usual."], "caution": "The crystal's structure or ground state is in some doubt; see the notes after the results.", "structure": {"cell": {"a": 7.579, "b": 4.381, "c": 7.606, "beta": 109.33}, "sites": [["Sr", "1a", 0, 0, 0], ["Sr", "1f", 0, 0.5, 0.5], ["Ac", "1e", 0.5, 0.5, 0], ["Pa", "1g", 0.5, 0, 0.5], ["As", "2m", 0.2701, 0, 0.7301], ["As", "2n", 0.2785, 0.5, 0.2797]], "relaxed_in": "r²SCAN+rVV10", "starting_structure": "a calculated one from the Alexandria database"}, "values": {"filled_shells": {"Ac 6d": {"electrons_per_atom": 2.0, "centre_eV": null, "lower_mark_eV": null, "upper_mark_eV": -0.9}, "Ac 5f": {"electrons_per_atom": 0.4, "centre_eV": -2.53, "lower_mark_eV": -9.4, "upper_mark_eV": -0.5}, "Pa 6d": {"electrons_per_atom": 2.8, "centre_eV": null, "lower_mark_eV": null, "upper_mark_eV": -1.2}, "Pa 5f": {"electrons_per_atom": 1.6, "centre_eV": -1.01, "lower_mark_eV": -2.4, "upper_mark_eV": -0.5}, "As 4s": {"electrons_per_atom": 1.6, "centre_eV": -9.58, "lower_mark_eV": -10.1, "upper_mark_eV": -8.8}, "As 4p": {"electrons_per_atom": 4.1, "centre_eV": -1.58, "lower_mark_eV": -2.9, "upper_mark_eV": -0.7}}, "shares_within_0.3_eV_of_the_valence_band_top_percent": {"As 4p": 69, "Pa 5f": 9, "Sr 4d": 9, "Ac 5f": 6, "Ac 6d": 2, "Pa 6d": 2, "the rest": 3}, "shares_within_0.3_eV_of_the_conduction_band_bottom_percent": {"Pa 5f": 56, "Sr 4d": 17, "Ac 6d": 11, "Pa 6d": 11, "As 4p": 2, "the rest": 2}, "shares_of_the_highest_filled_state_percent": {"As 4p": 77, "Sr 4d": 10, "Ac 5f": 8, "Pa 6d": 1, "the rest": 3}, "shares_of_the_lowest_empty_state_percent": {"Sr 4d": 41, "Pa 6d": 36, "Ac 6d": 18, "As 4p": 3, "the rest": 3}}, "ground_state": {"method": "r²SCAN+rVV10", "program": "our DFT code", "energy_above_hull_meV_per_atom": 40, "magnetic_order": "none"}, "notes_on_the_results": {"notes": ["Part of Ac 6d lies far down, among the s bands, which pull its lower mark down to −9.6 eV, and can pull its centre too, which comes out at −2.77 eV, so neither is given as a value.", "Part of Pa 6d lies far down, among the s bands, which pull its lower mark down to −9.7 eV, and can pull its centre too, which comes out at −3.02 eV, so neither is given as a value.", "The remaining notes are on the crystal's structure and ground state.", "At its size, the gap in r²SCAN+rVV10 is typically 20 to 40% too narrow, by our tests, and can be under half the real one."]}, "run_times": {"this_property": ["Our DFT code, r²SCAN+rVV10 single point with density of states, 2 runs (8 atoms, 112 k-points, 832-point k-mesh for the density of states): 45 to 51 s each on 16 vCPUs (Intel Xeon).", "Of these, the runs added for the analysis of the shells (methods run: r²SCAN+rVV10) used 14 vCPU-minutes.", "Of these, the runs added for the analysis of the band edges (methods run: r²SCAN+rVV10) used 12 vCPU-minutes.", "A calculation may also rest on runs that weren't added for it."]}}